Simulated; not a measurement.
{"material": "amorphous SiO₂/largely crystalline HfO₂ with an oxide layer of 75% Nd and 25% Mo", "family": "dipole layers between amorphous silica and largely crystalline hafnia", "design": {"dopant": "Nd", "codopant": "Mo", "share": 25}, "added_cations_1e14_per_cm2": {"Mo": 1.81, "Nd": 5.44}, "method": "Learned potentials made this structure. NEP89 quenched the two films, and PET-MAD relaxed them, and then, with every mass set to 25 u, melted the middle of the stack at 5000 K, held it at 3200 K for 4.5 ps, cooled it to 1400 K in 9 ps and then to 100 K, and relaxed it. r²SCAN in our DFT code at 500 eV (PAW, Γ point, dipole correction) then relaxed it for up to 12 steps, towards 0.12 eV/Å. Atoms tagged 0 stayed where the potentials put them, and those tagged 2 moved as one body. The undoped stacks' and crystalline oxides' values were calculated beforehand in our DFT code, with the same PAW files. A threshold shift is the vacuum step of a blank, which is the same stack with a layer of HfO₂, less this stack's. The learned potential is poor for open 4f shells, so it melted La in place of Nd, and only the DFT relaxation tells the two apart. There Nd is trivalent, with its 4f electrons held in the core, so their levels are left out of the gap.", "check_against_measurements": "This method missed its check: for six elements, differences between mean shifts were 0.32 V off, where 0.25 was allowed and predicting no change gives 0.44. That supports a large change's direction, and not its size. The other quantities are unchecked. No measured shift was compared for Mo. No measured shift was compared for Nd.", "limits": "There is no silicon channel, gate metal or fixed charge, and the layer was put at the interface by hand. The potentials have no explicit long-range electrostatics. PET-MAD's energies favour large dipoles more than r²SCAN's do, so it probably exaggerates differences between layers. The slab's free faces can set its gap. The melt's height is fixed by an assumed volume for each oxide, which the added thickness mostly repeats.", "note": "This is one small glass. Its step scatters from glass to glass by 0.6 to 1.2 V, depending on the layer, so only the mean of many is a prediction. A state's shares are as our DFT code divides it among the atoms, and another division would give other shares.", "caution": "Some of these results are doubtful; see the notes after them.", "zero_of_the_shifts": "The blank only adds HfO₂ to HfO₂, which should shift nothing, yet its vacuum step lies 0.26 ± 0.05 V from that of the stack with no layer, for an unknown cause. So the zero of these shifts is unsure by about that much, and those from the blank were mostly more negative than the measured ones.", "threshold_shift_of_all_cells_V": {"mean": -0.444, "standard_error": 0.076, "cells": 126, "mean_from_the_stack_with_no_layer": -0.181}, "r2SCAN": {"vacuum_step_hafnia_less_silica_eV": -0.799, "slab_gap_eV": 2.487, "highest_filled_state_shares": {"Si": 0.0, "O": 0.95, "Hf": 0.05, "Nd": 0.0, "Mo": 0.0}, "lowest_empty_state_shares": {"Si": 0.01, "O": 0.37, "Hf": 0.01, "Nd": 0.02, "Mo": 0.58}, "threshold_shift_V": -0.448, "largest_force_left_eV_per_angstrom": 0.299, "dopants": {"Mo": {"effective_coordination_number": 4.77, "oxygen_bond_angstrom": 1.869, "share_of_its_oxygens_on_Si": 0.18, "share_of_its_oxygens_on_Hf": 0.36}, "Nd": {"effective_coordination_number": 5.64, "oxygen_bond_angstrom": 2.404, "share_of_its_oxygens_on_Si": 0.27, "share_of_its_oxygens_on_Hf": 0.5}}, "Si_O_Si_bridges": 45, "oxygens_on_one_Si": 6, "O_O_bonds": 0}, "structure_from_the_learned_potentials": {"cell_angstrom": [10.5, 10.5, 30.0], "elements": "Si O O O O O O Si O Si O O Si O Si Si O O O O O O O Si O Si Si Si O Si O O Si O Si O O O Si Si O O O O O O Si Si O O O O O O Si Si O O O O O Si Si O O O O Si O Si O Si Hf O O Hf O O Hf Hf Hf O O Hf O O Hf O O O O O O Hf Hf O O Hf O O O O O O O O Hf O O Hf O O Hf Hf O O Hf O O O O O O Hf O Hf O O O Hf O O O Hf Hf Hf Hf O O O O O Hf Hf Nd O O Nd Mo Nd Nd Nd O O O Mo O O O Nd O O O O O O O", "tags": "11101010101011101001100101010110001111101001011000011100110100110100000121111222111222112121221211121112111222122122121122212111121221212121222211111111111111111111111", "positions_angstrom": [[8.501, 3.55, 11.695], [1.748, 0.366, 10.72], [3.343, 6.57, 12.426], [4.388, 4.452, 6.288], [2.715, 8.986, 12.066], [7.135, 4.186, 6.221], [1.837, 2.576, 12.028], [8.097, 5.47, 6.597], [1.946, 4.887, 10.934], [2.338, 1.19, 6.033], [6.447, 1.253, 10.049], [5.652, 2.505, 7.666], [5.317, 7.023, 9.78], [6.804, 6.388, 10.206], [3.993, 8.064, 12.316], [0.326, 8.301, 8.658], [8.116, 9.947, 11.018], [5.387, 7.601, 8.266], [7.51, 8.94, 7.199], [6.383, 0.623, 12.667], [2.913, 4.014, 14.438], [2.685, 3.723, 8.001], [7.8, 0.941, 7.79], [1.007, 3.568, 11.029], [9.202, 10.196, 5.644], [5.03, 1.078, 13.394], [0.176, 9.542, 5.975], [4.397, 4.104, 13.808], [9.549, 5.746, 5.896], [2.762, 1.48, 11.272], [8.529, 7.59, 12.103], [5.148, 8.707, 6.004], [6.307, 1.23, 8.438], [0.181, 9.492, 7.59], [1.513, 9.325, 11.069], [7.756, 4.318, 12.862], [9.502, 8.224, 9.61], [4.139, 5.923, 9.999], [7.354, 5.106, 9.311], [5.132, 10.328, 6.26], [3.878, 0.976, 12.28], [1.743, 5.409, 6.06], [5.978, 4.854, 8.502], [10.075, 3.954, 11.608], [0.517, 6.892, 7.868], [3.409, 2.037, 9.873], [3.42, 5.368, 11.341], [0.481, 6.482, 6.294], [0.49, 7.967, 5.508], [2.345, 2.781, 5.575], [3.814, 0.568, 5.715], [5.042, 8.074, 11.017], [1.584, 8.497, 9.672], [8.413, 1.931, 11.799], [2.765, 4.144, 6.43], [6.256, 7.944, 6.936], [7.814, 3.927, 10.263], [0.143, 7.208, 16.398], [8.501, 5.274, 8.172], [4.864, 8.373, 13.617], [6.557, 0.323, 5.598], [7.849, 10.387, 6.528], [7.34, 0.803, 11.353], [0.081, 9.165, 11.779], [1.267, 0.123, 5.403], [0.931, 2.792, 9.595], [5.297, 0.058, 7.886], [2.272, 2.344, 8.746], [1.971, 1.234, 7.616], [5.749, 4.013, 7.112], [7.004, 6.656, 6.317], [9.144, 8.691, 11.146], [10.036, 2.233, 24.162], [1.838, 9.27, 18.867], [7.186, 3.961, 20.905], [0.569, 5.743, 20.402], [9.74, 9.087, 18.817], [3.638, 3.982, 24.588], [2.195, 7.481, 23.066], [4.786, 5.73, 24.154], [3.232, 3.929, 19.135], [4.428, 2.092, 18.798], [4.391, 9.236, 19.021], [10.034, 5.733, 24.17], [6.036, 5.731, 22.569], [6.078, 0.48, 24.536], [0.557, 2.285, 20.356], [1.951, 2.154, 18.861], [8.886, 7.484, 24.597], [9.644, 5.78, 18.802], [8.889, 0.489, 24.596], [9.908, 4.015, 20.651], [8.887, 3.981, 24.592], [4.785, 9.228, 24.16], [0.543, 9.207, 20.465], [0.785, 9.226, 22.585], [2.576, 8.283, 14.963], [8.42, 4.025, 19.222], [7.06, 5.748, 19.032], [0.829, 3.984, 24.535], [7.183, 7.493, 20.936], [4.666, 7.446, 20.705], [1.929, 3.968, 20.832], [3.313, 9.229, 22.772], [9.913, 7.46, 20.722], [7.246, 2.214, 18.928], [3.268, 7.478, 19.185], [8.565, 2.234, 22.773], [0.829, 0.483, 24.535], [7.451, 7.483, 23.063], [1.94, 0.459, 20.898], [3.638, 7.481, 24.587], [10.036, 9.232, 24.172], [5.744, 5.693, 20.538], [8.564, 9.235, 22.785], [3.31, 5.731, 22.771], [8.434, 0.448, 19.04], [0.792, 2.232, 22.579], [4.478, 5.725, 18.886], [3.302, 10.205, 16.805], [0.784, 5.736, 22.583], [3.316, 2.23, 22.778], [6.079, 3.988, 24.535], [5.842, 2.182, 20.424], [3.638, 0.479, 24.591], [5.821, 9.238, 20.493], [7.189, 0.49, 20.896], [3.566, 7.371, 17.086], [1.93, 5.746, 18.878], [7.452, 0.484, 23.068], [1.938, 7.512, 20.854], [8.563, 5.734, 22.782], [6.078, 7.477, 24.531], [8.422, 7.507, 19.287], [7.449, 3.984, 23.063], [3.274, 0.435, 19.317], [4.784, 2.231, 24.167], [9.933, 0.529, 20.437], [6.038, 2.237, 22.584], [4.668, 3.912, 20.613], [0.828, 7.483, 24.544], [6.039, 9.227, 22.578], [2.2, 3.981, 23.062], [2.201, 0.48, 23.064], [9.507, 2.448, 16.26], [8.173, 4.414, 17.061], [7.208, 9.251, 19.001], [6.922, 6.421, 12.998], [4.056, 9.023, 15.592], [0.533, 9.61, 16.85], [3.075, 2.09, 16.016], [5.798, 6.055, 16.918], [4.375, 4.308, 12.158], [5.609, 8.313, 16.041], [5.268, 5.222, 14.606], [9.265, 5.958, 16.428], [3.36, 4.106, 17.096], [8.072, 7.165, 17.213], [4.538, 0.258, 14.711], [2.164, 5.809, 15.955], [8.998, 0.395, 17.063], [5.051, 2.592, 14.031], [9.748, 2.48, 18.649], [0.111, 4.63, 16.191], [0.958, 1.305, 15.94], [4.661, 0.497, 20.785], [8.479, 6.077, 14.885]]}, "structure_after_r2SCAN": {"cell_angstrom": [10.5, 10.5, 30.0], "elements": "Si O O O O O O Si O Si O O Si O Si Si O O O O O O O Si O Si Si Si O Si O O Si O Si O O O Si Si O O O O O O Si Si O O O O O O Si Si O O O O O Si Si O O O O Si O Si O Si Hf O O Hf O O Hf Hf Hf O O Hf O O Hf O O O O O O Hf Hf O O Hf O O O O O O O O Hf O O Hf O O Hf Hf O O Hf O O O O O O Hf O Hf O O O Hf O O O Hf Hf Hf Hf O O O O O Hf Hf Nd O O Nd Mo Nd Nd Nd O O O Mo O O O Nd O O O O O O O", "tags": "11101010101011101001100101010110001111101001011000011100110100110100000121111222111222112121221211121112111222122122121122212111121221212121222211111111111111111111111", "positions_angstrom": [[8.504, 3.636, 11.655], [1.954, 0.259, 10.685], [3.464, 6.42, 12.441], [4.388, 4.452, 6.288], [2.685, 8.822, 12.151], [7.135, 4.186, 6.221], [1.85, 2.437, 12.031], [8.097, 5.47, 6.597], [2.023, 4.766, 10.986], [2.338, 1.19, 6.033], [6.44, 1.327, 10.036], [5.652, 2.505, 7.666], [5.322, 6.976, 9.76], [6.815, 6.384, 10.203], [4.018, 7.94, 12.262], [0.326, 8.301, 8.658], [8.348, 10.167, 10.703], [5.387, 7.601, 8.266], [7.51, 8.94, 7.199], [6.537, 0.36, 12.516], [3.23, 3.713, 14.424], [2.685, 3.723, 8.001], [7.8, 0.941, 7.79], [1.038, 3.482, 11.068], [9.202, 10.196, 5.644], [5.247, 0.904, 13.282], [0.176, 9.542, 5.975], [4.669, 3.909, 13.724], [9.549, 5.746, 5.896], [2.87, 1.433, 11.263], [8.39, 7.902, 12.091], [5.148, 8.707, 6.004], [6.307, 1.23, 8.438], [0.181, 9.492, 7.59], [1.578, 9.262, 11.071], [7.695, 4.53, 12.669], [9.52, 8.166, 9.604], [4.174, 5.842, 9.993], [7.36, 5.111, 9.311], [5.132, 10.328, 6.26], [4.017, 0.934, 12.243], [1.743, 5.409, 6.06], [5.978, 4.854, 8.502], [10.117, 3.916, 11.659], [0.517, 6.892, 7.868], [3.433, 2.069, 9.862], [3.52, 5.227, 11.339], [0.481, 6.482, 6.294], [0.49, 7.967, 5.508], [2.345, 2.781, 5.575], [3.814, 0.568, 5.715], [4.954, 8.074, 10.914], [1.598, 8.449, 9.666], [8.35, 2.033, 11.846], [2.765, 4.144, 6.43], [6.256, 7.944, 6.936], [7.905, 3.898, 10.169], [0.688, 6.872, 16.195], [8.501, 5.274, 8.172], [5.012, 8.214, 13.49], [6.557, 0.323, 5.598], [7.849, 10.387, 6.528], [7.43, 0.852, 11.25], [0.12, 9.211, 11.74], [1.267, 0.123, 5.403], [0.931, 2.745, 9.611], [5.297, 0.058, 7.886], [2.272, 2.344, 8.746], [1.971, 1.234, 7.616], [5.749, 4.013, 7.112], [7.004, 6.656, 6.317], [9.178, 8.814, 11.069], [10.721, 1.872, 23.894], [2.477, 8.892, 18.596], [7.872, 3.598, 20.642], [1.211, 5.385, 20.125], [10.374, 8.72, 18.556], [4.323, 3.621, 24.32], [2.881, 7.12, 22.798], [5.472, 5.369, 23.886], [3.936, 3.574, 18.911], [5.107, 1.757, 18.536], [5.05, 8.856, 18.825], [10.719, 5.371, 23.902], [6.721, 5.37, 22.301], [6.763, 0.119, 24.268], [1.236, 1.936, 20.069], [2.64, 1.817, 18.554], [9.571, 7.122, 24.329], [10.272, 5.413, 18.562], [9.575, 0.128, 24.328], [10.576, 3.647, 20.385], [9.572, 3.62, 24.324], [5.47, 8.867, 23.892], [1.194, 8.854, 20.194], [1.471, 8.865, 22.317], [2.931, 8.124, 15.065], [9.075, 3.675, 18.944], [7.682, 5.356, 18.761], [1.514, 3.623, 24.266], [7.86, 7.119, 20.66], [5.332, 7.099, 20.514], [2.602, 3.627, 20.551], [3.999, 8.868, 22.504], [10.578, 7.102, 20.45], [7.927, 1.848, 18.658], [3.921, 7.144, 19.004], [9.25, 1.872, 22.504], [1.515, 0.121, 24.267], [8.136, 7.122, 22.795], [2.614, 0.106, 20.614], [4.323, 7.119, 24.319], [10.722, 8.871, 23.904], [6.417, 5.347, 20.296], [9.249, 8.874, 22.517], [3.995, 5.37, 22.503], [9.088, 0.059, 18.755], [1.478, 1.87, 22.311], [5.094, 5.416, 18.705], [4.056, 9.921, 16.765], [1.469, 5.374, 22.315], [4.002, 1.868, 22.51], [6.764, 3.626, 24.267], [6.536, 1.824, 20.16], [4.324, 0.118, 24.323], [6.497, 8.881, 20.248], [7.873, 0.124, 20.631], [4.277, 7.092, 16.873], [2.55, 5.431, 18.56], [8.137, 0.122, 22.8], [2.599, 7.148, 20.607], [9.248, 5.373, 22.514], [6.763, 7.116, 24.263], [9.073, 7.133, 19.001], [8.134, 3.623, 22.795], [3.958, 0.076, 19.045], [5.47, 1.87, 23.899], [10.614, 0.185, 20.127], [6.724, 1.876, 22.316], [5.359, 3.55, 20.371], [1.513, 7.122, 24.276], [6.724, 8.866, 22.31], [2.885, 3.619, 22.794], [2.886, 0.118, 22.796], [10.25, 2.092, 16.09], [8.788, 4.056, 16.764], [7.848, 8.885, 18.729], [7.109, 6.598, 13.256], [4.572, 8.68, 15.494], [1.154, 9.233, 16.598], [3.687, 1.775, 15.965], [6.307, 5.705, 16.734], [4.486, 4.139, 12.093], [6.208, 7.899, 15.613], [5.491, 5.083, 14.509], [9.808, 5.619, 16.113], [4.131, 3.845, 16.912], [8.599, 6.776, 16.959], [4.866, 0.046, 14.59], [2.705, 5.481, 15.937], [9.645, 0.024, 16.805], [5.406, 2.421, 13.907], [10.445, 2.164, 18.37], [0.684, 4.312, 15.893], [1.641, 0.919, 15.789], [5.347, 0.154, 20.509], [9.048, 5.856, 14.571]]}, "notes_on_the_results": {"known_limit": "Where our DFT code holds a lanthanide's 4f shell in the core, it uses pslibrary's PAW files with an added f projector. That projector was set by agreement with VASP, so a repeat in VASP isn't wholly independent. "}, "run_times": ["melt and quench of 2 cells with the learned potential PET-MAD, 64 runs (167 atoms): 3,159 to 6,174 s each on 4 vCPUs (AMD EPYC).", "r²SCAN relaxation in our DFT code, 128 runs (167 atoms): 173 to 892 s each on 16 vCPUs (AMD EPYC, Intel Xeon).", "HSE06 single point in our DFT code, 4 runs (167 atoms): 528 to 905 s each on 16 vCPUs (AMD EPYC)."]}